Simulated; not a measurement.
{"formula": "Ni3GeS4", "space_group": "C2", "property": "relaxed structure and formation energy", "method": {"name": "r²SCAN", "program": "dft", "known_error": "On compounds other than oxides and halides in our tests, it missed measured formation enthalpies by 0.06 eV per atom and volumes by 1.6% on average. Its competing phases and elements may have used any of our builds. Put on one zero, their energies agreed within 0.13 meV per atom in nine of ten, but about one magnetic run in fifty ended in another state."}, "notes": ["A learned potential took the relaxation's first steps, and DFT finished it. No distortion of lower symmetry was looked for, except any that an order of spins or orbitals brings, so the crystal may be unstable against one.", "The hull is built from a list of measured and predicted phases of these elements, in the same method. Most of those were relaxed by a learned potential and then loosely by DFT, which in a few left the potential's cell as it was.", "In our tests the cohesive energies of 22 transition metals missed by 0.4 eV per atom on average, and a compound carries its elements' errors in proportion.", "A label such as Ni1 counts that element's sites, in the structure's order.", "Its gap is called direct or indirect in the zone of the magnetic cell, which is twice as large as the crystal's primitive cell and folds its bands.", "r²SCAN's large moments can open a gap in a chalcogenide or pnictide of Fe, Co or Ni that is really a metal, as FeSe is, though a real gap may also be over twice as wide.", "r²SCAN can choose the wrong magnetic order, or give one to a crystal that really has none."], "caution": "Some of these results are doubtful; see the notes after them.", "structure": {"cell": {"a": 11.519, "b": 5.032, "c": 5.165, "beta": 114.03}, "sites": [["Ni", "2a", 0, 0, 0], ["Ni", "4c", 0.2476, 0.4577, 0.2177], ["Ge", "2b", 0, 0.4581, 0.5], ["S", "4c", 0.1174, 0.7131, 0.8791], ["S", "4c", 0.1372, 0.2006, 0.3948]], "relaxed_in": "r²SCAN", "before_relaxation": {"source": "a calculated one from the Open Quantum Materials Database", "space_group": "I-42m", "cell": {"a": 5.169, "c": 10.26}, "sites": [["Ni", "2a", 0, 0, 0], ["Ni", "4d", 0, 0.5, 0.25], ["Ge", "2b", 0, 0, 0.5], ["S", "8i", 0.2384, 0.2384, 0.1312]]}}, "values": {"formation_energy_eV_per_atom": -0.405, "energy_above_hull_meV_per_atom": 54, "cohesive_energy_eV_per_atom": 4.11, "band_gap_eV": 0.13, "gap_is_direct": false, "least_direct_gap_eV": 0.22, "density_g_per_cm3": 4.58, "volume_Å3_per_atom": 17.09, "magnetic_order": "antiferromagnetic", "kind_of_order_is_decided_in_this_method": true, "net_moment_μB_per_formula_unit": 0.0, "dimensions_of_bonding": 3, "is_polar": true, "nearest_neighbours_Å": {"Ni–S": 2.19, "Ge–S": 2.27}, "neighbours": {"Ni1": "4 S (2 at 2.23 and 2 at 2.25 Å) [NiS₄ tetrahedron, angles 99 to 127°]", "Ni2": "4 S at 2.19 to 2.26 Å [NiS₄ tetrahedron, angles 100 to 118°]", "Ge": "4 S at 2.27 Å [GeS₄ tetrahedron]", "S1": "3 Ni (1 at 2.19, 1 at 2.20 and 1 at 2.23 Å) and 1 Ge at 2.27 Å", "S2": "3 Ni (2 at 2.25 and 1 at 2.26 Å) and 1 Ge at 2.27 Å"}, "shortest_distances_of_other_pairs_Å": {"Ni–Ni": 3.39, "Ni–Ge": 3.46}, "lowest_mixture_of_other_formulas": [{"formula": "Ni3S4", "space_group": "Fd-3m", "share_of_atoms": 0.625, "formation_energy_eV_per_atom": -0.484, "structure_is_from": "the Materials Project"}, {"formula": "NiGeS", "space_group": "Pmn2_1", "share_of_atoms": 0.321, "formation_energy_eV_per_atom": -0.418, "structure_is_from": "our own calculations"}, {"formula": "GeS2", "space_group": "P2_1/c", "share_of_atoms": 0.054, "formation_energy_eV_per_atom": -0.402, "structure_is_from": "the Materials Project"}], "energy_above_that_mixture_meV_per_atom": 54}, "notes_on_the_results": {"notes": ["The crystal's relaxation began in space group I-42m with 8 atoms in the primitive cell, and didn't keep that symmetry.", "Through its 4 S, each Ni shares corners with 8 Ni (Ni–S–Ni 101 to 120°) and 4 Ge. Through its 4 S, Ge shares corners with 12 Ni.", "The formation energy is relative to ferromagnetic fcc Ni, diamond Ge and orthorhombic S₈.", "Another structure of this formula, one from OQMD in space group I-42m, lies 8 meV per atom above the crystal.", "Against the structure on which the magnetic orders were first compared, the lowest one's relaxation strains the crystal by up to 2.9% and shifts atoms by up to 0.19 Å."]}, "run_times": {"relaxation_and_ground_state": ["The learned potential PET-OMat, first guess at the structure, which DFT may not use (8 atoms): 8 s on 4 vCPUs (AMD EPYC).", "r²SCAN single point, 17 runs: from 6 s (8 atoms, 245 k-points, light settings) to 99 s (16 atoms, 128 k-points, spin-polarised, light settings) on 4 vCPUs, summing to 8.7 min.", "r²SCAN single point, 4 runs (spin-polarised): from 8 s (16 atoms, 128 k-points, light settings) to 17 s (8 atoms, 10×10×10 k-mesh) on 16 vCPUs (AMD EPYC), summing to 51 s.", "r²SCAN single point (16 atoms, 500 k-points, spin-polarised): 4 s on one H100 GPU.", "r²SCAN relaxation (8 atoms, 288 k-points, spin-polarised, 5 steps): 15 s on 16 vCPUs (AMD EPYC).", "r²SCAN relaxation (16 atoms, 144 k-points, spin-polarised, 11 steps): 1.9 min on 4 vCPUs (AMD EPYC).", "r²SCAN single point, with its SCF unconverged (16 atoms, 128 k-points, spin-polarised, light settings): 5.7 min on 4 vCPUs (AMD EPYC 9R45).", "r²SCAN single point (16 atoms, 128 k-points, spin-polarised, light settings): 42 s on one H100 GPU.", "r²SCAN single point with band energies (16 atoms, 500 k-points, bands at 155 k-points, spin-polarised): 6 s on one H100 GPU.", "r²SCAN single point with band energies (16 atoms, 500 k-points, bands at 11 k-points, spin-polarised): 39 s on 16 vCPUs (AMD EPYC).", "r²SCAN single point with band energies (16 atoms, 500 k-points, bands at 56 k-points, spin-polarised): 20 min on 4 vCPUs (Intel Xeon 6975P-C).", "Together these used 2.9 vCPU-hours and 53 s of an H100."]}}